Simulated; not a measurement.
{"formula": "Li2GeF6", "space_group": "P321", "property": "band gap", "method": {"name": "HSE06, without phonons or spin–orbit coupling, but for the values that name the coupling", "program": "dft"}, "values": {"band_gap_eV": 9.1, "gap_type": "direct", "valence_top_at": "Γ", "conduction_bottom_at": "Γ", "least_direct_gap_eV": 9.1, "band_gap_with_spin_orbit_eV": 9.09}, "structure": {"cell": {"a": 8.371, "c": 4.566}, "sites": [["Li", "3e", 0.3664, 0, 0], ["Li", "3f", 0.7012, 0, 0.5], ["Ge", "1a", 0, 0, 0], ["Ge", "2d", "1/3", "2/3", 0.4908], ["F", "6g", 0.0968, 0.2053, 0.2216], ["F", "6g", 0.1288, 0.5788, 0.2676], ["F", "6g", 0.2235, 0.4611, 0.7132]], "relaxed_in": "r²SCAN", "starting_structure": "a measured one from the Crystallography Open Database"}, "ground_state": {"method": "r²SCAN", "program": "dft", "energy_above_hull_meV_per_atom": 0, "band_gap_eV": 7.55, "magnetic_order": "none"}, "notes_on_the_results": {"notes": ["The gap with spin–orbit coupling is HSE06's, less the 0.01 eV that the coupling takes from the gap in r²SCAN on this structure."], "on_the_method": {"known_error": "In our tests on 19 halides to which it gave over 6 eV, HSE06 was 2 eV narrower than the measured gap on average."}}, "run_times": {"this_property": ["HSE06 single point with band energies (27 atoms, 36 k-points, bands at 4 k-points): 55 s on 16 vCPUs (Intel Xeon 6975P-C).", "r²SCAN+SOC single point with band energies (27 atoms, 36 k-points, with a search for the band edges over many further k-points): 56 s on 16 vCPUs (AMD EPYC).", "Together these used 30 vCPU-minutes.", "Of these, the runs added for a study of the band edges with spin–orbit coupling (methods run: r²SCAN+SOC) used 15 vCPU-minutes.", "A calculation may also rest on runs that weren't added for it."]}}